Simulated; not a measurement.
{"formula": "BaNi2", "space_group": "P2_1/m", "property": "Bader charges", "method": {"name": "r²SCAN+rVV10, with Bader's analysis of the density", "program": "our DFT code", "known_error": "In our tests on over 100 crystals, our DFT code's and VASP's mean charges of an element differed by 0.01 e in the median, and by about 0.3 e at most, in perchlorates, where our DFT code's match a calculation with all the electrons."}, "notes": ["A Bader charge is not an oxidation state: in a salt it's usually smaller, and in an alloy it also counts how the atoms share the space.", "Our own script averages the atoms' charges, and gives any maximum of the density on a bond between two like atoms of a non-metal or metalloid to those atoms.", "Electrons between the atoms, as in an electride, count as an atom's unless the density has a maximum there.", "The remaining notes are on the crystal's structure and ground state.", "r²SCAN+rVV10 can give a metal moments that are too large, or that the real one lacks, and can choose the wrong order."], "caution": "The crystal's structure or ground state is in some doubt; see the notes after the results.", "values": {"mean_charges_e": {"Ba": 0.83, "Ni": -0.42}, "mean_basin_volumes_Å3": {"Ba": 47.0, "Ni": 17.9}}, "structure": {"cell": {"a": 4.57, "b": 4.069, "c": 8.897, "beta": 90.74}, "sites": [["Ba", "2e", 0.2399, 0.25, 0.2727], ["Ni", "2e", 0.1227, 0.25, 0.9537], ["Ni", "2e", 0.6277, 0.25, -0.0004]], "relaxed_in": "r²SCAN+rVV10", "starting_structure": "a calculated one from the Alexandria database"}, "ground_state": {"method": "r²SCAN+rVV10", "program": "our DFT code", "energy_above_hull_meV_per_atom": 86, "magnetic_order": "ferromagnetic"}, "notes_on_the_results": {"notes": ["The remaining notes are on the crystal's structure and ground state.", "Learned potentials relaxed some other structures of this formula and put them higher, and DFT didn't calculate them, so one may still be lower."]}, "run_times": {"this_property": ["Our DFT code, r²SCAN+rVV10 single point with Bader charges (6 atoms, 512 k-points, spin-polarised): 57 s on 16 vCPUs (AMD EPYC)."]}}